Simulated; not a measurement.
{"formula": "Zr2PtN", "space_group": "Cmcm", "property": "Bader charges", "method": {"name": "r²SCAN, with Bader's analysis of the density", "program": "our DFT code", "known_error": "In our tests on over 100 crystals, our DFT code's and VASP's mean charges of an element differed by 0.01 e in the median, and by about 0.3 e at most, in perchlorates, where our DFT code's match a calculation with all the electrons."}, "notes": ["Sites are numbered by element in the order of the structure's list, and are given only where an element's atoms differ by 0.05 e or more.", "A Bader charge is not an oxidation state: in a salt it's usually smaller, and in an alloy it also counts how the atoms share the space.", "Our own script averages the atoms' charges, and gives any maximum of the density on a bond between two like atoms of a non-metal or metalloid to those atoms.", "Electrons between the atoms, as in an electride, count as an atom's unless the density has a maximum there.", "The values leave out spin–orbit coupling."], "structure": {"cell": {"a": 3.219, "b": 16.865, "c": 4.557}, "sites": [["Zr", "4c", 0, 0.0996, 0.25], ["Zr", "4c", 0, 0.2901, 0.25], ["Pt", "4c", 0, 0.4537, 0.25], ["N", "4c", 0, 0.6975, 0.25]], "relaxed_in": "r²SCAN", "starting_structure": "a calculated one from the Alexandria database"}, "values": {"mean_charges_e": {"Zr": 1.71, "Pt": -1.46, "N": -1.96}, "charges_of_unlike_sites_e": {"Zr1": 1.81, "Zr2": 1.62}, "mean_basin_volumes_Å3": {"Zr": 13.3, "Pt": 23.0, "N": 12.3}}, "ground_state": {"method": "r²SCAN", "program": "our DFT code", "energy_above_hull_meV_per_atom": 115, "magnetic_order": "none"}, "run_times": {"this_property": ["Our DFT code, r²SCAN single point with Bader charges (8 atoms, 825 k-points): 32 s on 4 vCPUs (Intel Xeon)."]}}